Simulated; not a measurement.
{"formula": "Sn2OF5", "space_group": "C2/m", "property": "surface energy and band edges", "of": {"face": "(1 1 -1)", "terminations": ["F, with F at 0.33 Å, F at 0.63 Å, Sn at 1.11 Å and F at 1.89 Å beneath it as cut", "F, with SnO at 1.97 Å beneath it as cut"]}, "method": {"name": "r²SCAN on a slab, with HSE06 for the band edges that are marked so", "program": "dft", "known_error": "In our tests on ten faces, ionisation energies were on average 0.4 eV off in HSE06 and 0.8 in r²SCAN, and up to 1.1 and 1.7 too low (MgO), and seven faces' affinities 0.3 and 0.4 eV off on average, and up to 0.9 and 1.2; the surface energy is untested."}, "notes": ["The cut isn't flat, but goes round some atoms.", "The cut breaks 8.7 Sn–F (2.10 to 2.56 Å) and 2.2 Sn–O (2.04 Å) bonds per nm², for the two new faces together.", "The slab's two sides differ, so its energy and stress are their means, and any pair of numbers is in the order of the terminations.", "The slab is bare and stoichiometric. A learned potential (PET-OMat) chose its cut and starting positions, from which r²SCAN relaxed it, with its middle held. A reconstruction may have been missed.", "The values leave out spin–orbit coupling.", "The remaining notes are on the crystal's structure and ground state.", "The gap of a halide in r²SCAN is typically 25 to 35% too narrow, by our tests."], "caution": "Some of these results are doubtful; see the notes after them.", "structure": {"cell": {"a": 9.185, "b": 6.685, "c": 8.33, "beta": 116.46}, "sites": [["Sn", "2a", 0, 0, 0], ["Sn", "2c", 0, 0, 0.5], ["Sn", "4i", 0.4718, 0, 0.1759], ["O", "4g", 0, 0.3053, 0], ["F", "4i", 0.1038, 0, 0.2609], ["F", "4i", 0.2225, 0, -0.0014], ["F", "4i", 0.2995, 0, 0.6473], ["F", "8j", 0.087, 0.2908, 0.7001]], "relaxed_in": "r²SCAN", "starting_structure": "a measured one from the Crystallography Open Database", "slab": {"atoms": 80, "thickness_A": 24.8, "surface_cell": {"a": 5.68, "b": 8.22, "gamma": 81.2}}}, "values": {"mean_surface_energy_J_per_m2": 0.52, "ionisation_energy_eV": [9.14, 8.56], "electron_affinity_eV": [6.6, 6.02], "ionisation_energy_hse06_eV": [9.71, 9.09], "electron_affinity_hse06_eV": [6.39, 5.77], "mean_tensile_surface_stress_averaged_over_directions_N_per_m": 0.3, "outer_atoms_move_out_from_slab_middle_A": [{"F": -0.34}, {"F": -0.08}]}, "ground_state": {"method": "r²SCAN", "program": "dft", "energy_above_hull_meV_per_atom": 0, "magnetic_order": "none"}, "notes_on_the_results": {"notes": ["Relaxing moves F atoms by up to 1.6 Å, so the values are of a face that has rearranged, and may no longer end as it was cut."]}, "run_times": {"this_property": ["The learned potential PET-OMat, first guess at the structure, which DFT may not use (16 atoms): 9 s on 4 vCPUs (Intel Xeon).", "The learned potential PET-OMat, screening and relaxations of candidate slabs, 3 runs (at most 128 atoms): from 85 s (1 face) to 8.8 min (13 faces) on 16 vCPUs, summing to 14 min.", "r²SCAN relaxation in a fixed cell, 6 runs (6 k-points, cell with vacuum): from 25 s (48 atoms, 8 steps) to 69 s (80 atoms, 9 steps) on 16 vCPUs (AMD EPYC), summing to 4.2 min.", "r²SCAN single point, 10 runs: from 8 s (32 atoms, 36 k-points) to 54 s (80 atoms, 12 k-points, cell with vacuum) on 16 vCPUs (AMD EPYC), summing to 4.8 min.", "r²SCAN single point, 3 runs: from 12 s (16 atoms, 60 k-points) to 32 s (48 atoms, 4 k-points, cell with vacuum) on 4 vCPUs (AMD EPYC), summing to 57 s.", "r²SCAN single point with band energies, 3 runs (cell with vacuum): from 58 s (80 atoms, 9 k-points, bands at 16 k-points) to 2.8 min (80 atoms, 12 k-points, bands at 29 k-points) on 16 vCPUs (AMD EPYC), summing to 5.0 min.", "r²SCAN single point with band energies, 2 runs (16 atoms, bands at 1 k-point): 8 s (45 k-points) and 9 s (48 k-points) on 4 vCPUs (AMD EPYC).", "HSE06 single point with band energies (16 atoms, 48 k-points, bands at 2 k-points): 28 s on 16 vCPUs (AMD EPYC).", "HSE06 single point, 3 runs (cell with vacuum): from 9.4 min (48 atoms, 6 k-points) to 70 min (64 atoms, 4 k-points) on 16 vCPUs (AMD EPYC), summing to 95 min.", "Together these used 33 vCPU-hours.", "These runs were for 3 cuts of its faces together."]}}